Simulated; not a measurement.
{"formula": "NbRuSb", "space_group": "F-43m", "property": "point defect", "of": {"defect": "Sb vacancy"}, "method": {"name": "HSE06 supercell at one k-point, with the atoms held where r²SCAN left them after a search in PBEsol, and corrected for its size", "program": "VASP 6.6.1, with our DFT code for the band gap and the permittivities, our DFT code for the step to the valence-band top, and pydefect 0.10.1 for the correction", "known_error": "This sort of defect wasn't checked systematically, but donors' levels deeper than 0.1 eV were 0.3 eV from measured ones on average, and anion vacancies' 0.5 eV. Any check of this hybrid's levels against measurement, here or in the notes, used r²SCAN's step from the supercell's highest filled level to the valence-band top. None was repeated with the hybrid's own step, which is used here. That step is calculated in our DFT code, and is taken to be the same in VASP."}, "caution": "Some of these results are doubtful; see the notes after them.", "values": {"host_band_gap_eV": 1.02, "stable_charges": [1, 0, -1], "further_charges_may_be_stable": true, "transition_levels": [{"charges": "+1/0", "above_valence_band_eV": 0.62, "below_conduction_band_eV": 0.4}, {"charges": "0/-1", "above_valence_band_eV": 0.74, "below_conduction_band_eV": 0.28}]}, "structure": {"cell": {"a": 6.162}, "sites": [["Nb", "4a", 0, 0, 0], ["Ru", "4c", 0.25, 0.25, 0.25], ["Sb", "4b", 0.5, 0.5, 0.5]], "relaxed_in": "r²SCAN", "starting_structure": "a calculated one from the Materials Project"}, "ground_state": {"method": "r²SCAN", "program": "our DFT code", "energy_above_hull_meV_per_atom": 0, "magnetic_order": "none"}, "notes_on_the_results": {"notes": ["Charges from +3 to −3 were calculated, in a supercell of 48 atoms whose images lie 10.7 Å apart. There, at one mean-value k-point, away from Γ, VASP relaxed 18 defect structures with PBEsol, and then, with r²SCAN, the best at each charge that the defect held. A relaxation stops, often at its first step in the second functional, once it is predicted to gain under 4 meV more in the first or 8 meV in the second, and that gain is counted. One that runs out of steps may have up to 50 meV left. The size correction (after Kumagai and Oba) uses a static permittivity of 35.", "VASP then ran HSE06 on five of the defect's structures and on the perfect cell, with the atoms held. Those are the states that were stable in r²SCAN or might become so, and the hybrid hasn't tested any other charge. The valence-band top is the perfect cell's highest level, moved by HSE06's own step from its k-point to the true top, and the gap of 1.0 eV is HSE06's by our DFT code. These values leave out spin–orbit coupling, which narrows the ground state's gap by 0.02 eV. The step from the perfect cell's highest filled level to the valence-band top is 0.42 eV, by two HSE06 runs in our DFT code on r²SCAN's structures: the perfect supercell at its one k-point, and the crystal's own cell on a k-mesh. Having only one k-point shifts that level, usually downwards through the exact exchange, and counting the step from it cancels that error.", "A charge of −2 or −3 isn't counted, since its last carriers may belong to the host, and stay near the defect only in so small a cell. But it may be a real state of the defect.", "As the Fermi level rises through the gap, the defect's charge seems to go from +1 to 0, then −1, then −2, then −3. (+1/0) lies 0.62 eV above the valence-band top and 0.40 eV below the conduction-band bottom. (0/−1) lies 0.74 eV above the valence-band top and 0.28 eV below the conduction-band bottom. (−1/−2) isn't settled, and came out 0.81 eV above the valence-band top and 0.21 eV below the conduction-band bottom. (−2/−3) isn't settled, and came out 0.92 eV above the valence-band top and 0.10 eV below the conduction-band bottom.", "Counting from the valence-band top, the study from r²SCAN's energies, in the same gap, has (+1/−1) at 0.73 eV; (−1/−3) at 0.95 eV. Not all of that study's levels are settled.", "At a charge of +1, its 4 nearest Ru (at first 2.67 Å away) move about 0.1 Å inwards, and its 6 nearest Nb (at first 3.08 Å away) move about 0.05 Å outwards. At a charge of 0, with one unpaired electron and 81% of the atoms' spin on six Nb, its 4 nearest Ru (at first 2.67 Å away) move about 0.05 Å inwards, and its 6 nearest Nb (at first 3.08 Å away) move by under 0.05 Å on average. At a charge of −1, its 4 nearest Ru (at first 2.67 Å away) move about 0.05 Å inwards, and its 6 nearest Nb (at first 3.08 Å away) move by under 0.05 Å on average. At a charge of −2, with one unpaired electron and 77% of the atoms' spin on five Nb, its 4 nearest Ru (at first 2.67 Å away) move by under 0.05 Å on average, and its 6 nearest Nb (at first 3.08 Å away) move by under 0.05 Å on average. At a charge of −3, its 4 nearest Ru (at first 2.67 Å away) move by under 0.05 Å on average, and its 6 nearest Nb (at first 3.08 Å away) move by up to 0.1 Å outwards and 0.1 Å inwards.", "This method has missed carriers that trap themselves on low-spin Co in its oxides, so it may miss one on Ru here, and a level near a band edge may in truth be deeper. That near the conduction-band bottom, and at so high a charge, (−1/−2) and (−2/−3) may not lie in the gap at all, given the error of the correction for the cell's size.", "The charge 0 is stable by only 0.06 eV, which is within this method's error, so it may not be stable at all.", "The remaining notes are on the crystal's structure and ground state.", "Without spin–orbit coupling, a narrow gap in r²SCAN of a compound of Sb, Te, Hg or Tl can be too wide as well as too narrow."]}, "run_times": {"this_property": ["Our DFT code, r²SCAN single point (3 atoms, 6×6×6 k-mesh): 6 s on 4 vCPUs (AMD EPYC).", "Our DFT code, HSE06 single point with band energies (3 atoms, 6×6×6 k-mesh, bands at 3 k-points): 20 s on 16 vCPUs (AMD EPYC).", "Our DFT code, r²SCAN single point with band energies (3 atoms, 7×7×7 k-mesh, bands at 4 k-points): 5 s on 4 vCPUs (AMD EPYC).", "Our DFT code, r²SCAN DFPT Γ-point phonons, permittivity and Born charges with their ground state (3 atoms, 6×6×6 k-mesh, further k-points of its own for the field's response): 14 s on 4 vCPUs (AMD EPYC).", "pydefect, finite-size charge corrections, 24 runs: 2 to 3 s each on 4 vCPUs, summing to 59 s.", "Our DFT code, HSE06 single point of the perfect supercell for the step to the valence-band top (48 atoms, 1 k-point): 43 s on 16 vCPUs (Intel Xeon).", "Our DFT code, HSE06 single point with band edges for the step to the valence-band top (3 atoms, 392 k-points): 23 s on 16 vCPUs (Intel Xeon).", "Its runs, timed or not, include those on the perfect crystal, and the semilocal search for the defect's structures."]}}